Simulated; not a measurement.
{"formula": "SrMgPd", "space_group": "P4/nmm", "property": "plasma frequency and Fermi velocity", "method": {"name": "r²SCAN", "program": "The DFT code and BoltzTraP2 26.3.1", "known_error": "In our tests on 28 metals, its plasma frequencies missed the measured ones by 13% in the median and were mostly too high, most of all in the magnets Fe and FeSn, at 1.7 and 2.6 times the measured."}, "notes": ["BoltzTraP2 interpolated the bands from 147 irreducible k-points. The sums over the Fermi surface are at 300 K, without spin–orbit coupling. The plasma frequency is Drude's, unscreened. All electrons are taken to have one mean free path λ, which isn't calculated. Correlations that make electrons heavier are left out."], "caution": "The crystal's structure or ground state is in some doubt; see the notes after the results.", "structure": {"origin_choice": 2, "cell": {"a": 4.395, "c": 7.951}, "sites": [["Sr", "2c", 0.25, 0.25, 0.3437], ["Mg", "2a", 0.75, 0.25, 0], ["Pd", "2c", 0.25, 0.25, 0.7925]], "relaxed_in": "r²SCAN", "starting_structure": "a calculated one from the Alexandria database"}, "values": {"plasma_frequency_eV": 3.66, "rms_fermi_velocity_1e5_m_per_s": 6.06, "resistivity_times_mean_free_path_1e-16_ohm_m2": 23.8, "lowest_plasma_frequency_eV": 2.4, "highest_plasma_frequency_eV": 4.15, "resistivity_times_mean_free_path_along_best_axis_1e-16_ohm_m2": 19.6, "resistivity_times_mean_free_path_along_worst_axis_1e-16_ohm_m2": 42.0}, "ground_state": {"method": "r²SCAN", "program": "dft", "energy_above_hull_meV_per_atom": 8, "magnetic_order": "none"}, "notes_on_the_results": {"notes": ["The plasma frequency is 4.15 eV in the ab plane and 2.40 along c, with a root mean square of 3.66. On their own k-mesh, these sums have 0.36 states per eV and atom at the Fermi level.", "The resistivity times λ is 19.6 × 10⁻¹⁶ Ω m² in the ab plane and 42.0 along c, with a harmonic mean of 23.8.", "The remaining notes are on the crystal's structure and ground state.", "The crystal lies 8 meV per atom above another structure of this formula, one built by analogy with a form of SrMgPt, in space group Pnma."]}, "run_times": {"this_property": ["r²SCAN single point with band energies, 2 runs (6 atoms, 294 k-points): 20 s (bands at 60 k-points) and 22 s (bands at 147 k-points) on 4 vCPUs (Intel Xeon).", "r²SCAN single point with band energies (6 atoms, 294 k-points, bands at 320 k-points): 10 s on 16 vCPUs (Intel Xeon).", "BoltzTraP2, band interpolation and Boltzmann transport, 2 runs (6 atoms, 5 bands): 6 s (60 irreducible k-points) and 6 s (147 irreducible k-points) on 4 vCPUs (AMD EPYC).", "Together these used 6.3 vCPU-minutes."]}}